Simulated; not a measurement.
{"formula": "Ba3Cu2Zn2As4", "space_group": "P-3m1", "property": "optical response and colour of a metal", "method": {"name": "r²SCAN+rVV10", "program": "dft", "known_error": "In our tests on 21 metals, its reflectance near 633 nm missed the measured one by 4 percentage points in the median, but by 19 to 28 in copper, TiN and AuAl₂, and in an earlier test by 38 in VN."}, "notes": ["The spectrum is that of independent particles, without local fields or spin–orbit coupling. The free electrons' damping isn't calculated, but taken as 0.1 eV. The transitions between bands are smeared by 0.1 eV, and their lifetimes, which would smooth peaks and dips, are left out.", "A reflectance is a flat surface's at normal incidence, and the colour is that of its mirror reflection in daylight. They and ε are means over polarisations. The film is free-standing and has that mean ε, and the sunlight is AM1.5G. The sphere is far smaller than the wavelength, and a value for a range is a mean over photon energy. The dip is the lowest clear local minimum from 390 to 750 nm, and its place is only rough."], "caution": "Some of these results are doubtful; see the notes after them.", "values": {"unscreened_plasma_energy_of_free_electrons_eV": null, "polarisation_of_plasmon_and_onset": "none, as they are those of the mean ε", "lowest_plasmon_eV": null, "interband_onset_eV": 1.14, "reflectance_percent": {"450 nm": 36, "550 nm": 42, "633 nm": 44, "650 nm": 44}, "permittivity_at_633_nm": {"ε1": 15, "ε2": 13}, "dip_in_reflectance": {"wavelength_nm": 420, "reflectance_percent": 35}, "interband_ε2": {"0.5 eV": 0.14, "0.75 eV": 0.16, "1 eV": 0.22, "1.25 eV": 2.2, "1.5 eV": 3.7, "2 eV": 13, "3 eV": 9.4, "5 eV": 9.2}, "colour_CIELAB": {"L*": 71, "a*": -1, "b*": 6, "C*": 7}, "sunlight_absorbed_by_an_opaque_piece_percent": 62, "daylight_through_a_10_nm_film_percent": 30, "width_of_hyperbolic_range_eV": 0.0, "absorption_of_a_small_sphere_in_water_um2_per_um3": {"400 to 700 nm": 11, "700 to 1350 nm": 0.96}, "mean_interband_ε2_from_800_to_2500_nm": 1.2}, "structure": {"cell": {"a": 4.295, "c": 16.722}, "sites": [["Ba", "1a", 0, 0, 0], ["Ba", "2c", 0, 0, 0.2753], ["Cu", "2d", "1/3", "2/3", 0.1381], ["Zn", "2d", "1/3", "2/3", 0.5566], ["As", "2d", "1/3", "2/3", 0.4027], ["As", "2d", "1/3", "2/3", 0.8624]], "relaxed_in": "r²SCAN+rVV10", "starting_structure": "a calculated one from the Alexandria database"}, "ground_state": {"method": "r²SCAN+rVV10", "program": "dft", "energy_above_hull_meV_per_atom": 21, "magnetic_order": "none"}, "notes_on_the_results": {"notes": ["In this method it is a semimetal, whose few free carriers depend on how the Fermi level is smeared. Their plasma energy comes out about 0.5 eV (0.5 across c and 0.2 along c), which is too rough to count as a value, and the plasmon gets none either.", "Up to 8 eV, the mean ε₂ of the transitions between bands has local peaks of 14 at 2.2 eV, 12 at 3.3 eV and 11 at 4.6 eV. It first reaches 1 at 1.14 eV.", "At 633 nm, depending on the polarisation, it reflects 45% across c and 41% along c, a contrast of 5 points by the unrounded values.", "The absorption of a small sphere of it in water has no strong, clear peak between 0.5 and 5 eV, but rises to 48 μm² per μm³ by 5 eV. The sphere's plasmon needs ε₁ near −3.5 and a small ε₂.", "From 4.66 eV to 5.50 eV, ε₁ is negative for one polarisation and positive for another. But to count as hyperbolic it has to be larger in size than ε₂ in both, and no such range is 0.05 eV wide. Within that stretch it comes nearest at 5.16 eV, where ε is −1.4 + 8.1i across c and 4.4 + 11i along c.", "The remaining notes are on the crystal's structure and ground state.", "The ground state's bands, in r²SCAN+rVV10, touch or overlap only slightly, and that functional can close a real gap."]}, "run_times": {"this_property": ["r²SCAN+rVV10 single point with independent-particle optics (11 atoms, 300 k-points, 90 empty bands): 75 min on 4 vCPUs (AMD EPYC)."]}}